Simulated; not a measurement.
{"formula": "Au4GaBi5", "space_group": "C2/m", "property": "optical response and colour of a metal", "method": {"name": "r²SCAN+rVV10", "program": "dft", "known_error": "In our tests on 21 metals, its reflectance near 633 nm missed the measured one by 4 percentage points in the median, but by 19 to 28 in copper, TiN and AuAl₂, and in an earlier test by 38 in VN."}, "notes": ["The spectrum is that of independent particles, without local fields or spin–orbit coupling. The free electrons' damping isn't calculated, but taken as 0.1 eV. The transitions between bands are smeared by 0.1 eV, and their lifetimes, which would smooth peaks and dips, are left out.", "A reflectance is a flat surface's at normal incidence, and the colour is that of its mirror reflection in daylight. They and ε are means over polarisations. The film is free-standing and has that mean ε, and the sunlight is AM1.5G. The sphere is far smaller than the wavelength, and a value for a range is a mean over photon energy.", "r²SCAN+rVV10 puts the filled d bands of Au too high, so any transitions from them begin too low, in a true metal by some tenths of an eV.", "The lowest plasmon is taken as the first energy at which ε₁ rises through zero with an ε₂ under 2, or under 5 if that zero is sharp. The strongest peak of energy loss can lie far higher. Over 8 eV ε₁ often grazes zero, so the plasmon can be many eV wide, and another zero could have counted. Its energy hasn't been tested against measurement."], "values": {"unscreened_plasma_energy_of_free_electrons_eV": 4.97, "least_unscreened_plasma_energy_over_polarisations_eV": 4.31, "polarisation_of_plasmon_and_onset": "in the direction in which the crystal conducts best", "lowest_plasmon_eV": 10.36, "interband_onset_eV": null, "reflectance_percent": {"450 nm": 67, "550 nm": 71, "633 nm": 73, "650 nm": 73}, "permittivity_at_633_nm": {"ε1": -20, "ε2": 26}, "interband_ε2": {"0.5 eV": 133, "0.75 eV": 75, "1 eV": 56, "1.25 eV": 52, "1.5 eV": 41, "2 eV": 25, "3 eV": 13, "5 eV": 4.3}, "plasmonic_quality_−ε1/ε2_at_633_nm": 0.75, "colour_CIELAB": {"L*": 88, "a*": 0, "b*": 4, "C*": 4}, "sunlight_absorbed_by_an_opaque_piece_percent": 27, "daylight_through_a_10_nm_film_percent": 17, "width_of_hyperbolic_range_eV": 0.0, "absorption_of_a_small_sphere_in_water_um2_per_um3": {"400 to 700 nm": 12, "700 to 1350 nm": 2.8}, "mean_interband_ε2_from_800_to_2500_nm": 65}, "structure": {"cell": {"a": 16.552, "b": 4.23, "c": 7.241, "beta": 88.25}, "sites": [["Au", "4i", 0.1545, 0, 0.8849], ["Au", "4i", 0.4844, 0, 0.2093], ["Ga", "2a", 0, 0, 0], ["Bi", "2c", 0, 0, 0.5], ["Bi", "4i", 0.3274, 0, 0.3901], ["Bi", "4i", 0.3368, 0, 0.8473]], "relaxed_in": "r²SCAN+rVV10", "starting_structure": "a calculated one from the Alexandria database"}, "ground_state": {"method": "r²SCAN+rVV10", "program": "dft", "energy_above_hull_meV_per_atom": 89, "magnetic_order": "none"}, "notes_on_the_results": {"notes": ["The free electrons' plasma energy is 4.97 eV (5.3 along c, 5.2 along b and 4.3 along a). The plasmon is given for light polarised in the direction in which the crystal conducts best. With the transitions between bands, the lowest plasmon lies at 10.36 eV, where that polarisation's ε₁ rises through zero and ε₂, with the free electrons' part, is 1.2.", "For light polarised in the direction in which the crystal conducts best, the ε₂ of the transitions between bands is already over 1 at 0.3 eV, the lowest energy that is looked at, so no onset is given. A clear window, in which it stays under 1 just above the plasmon, is looked for only where the plasmon lies under 5 eV.", "At 633 nm, by axis, ε is −30 + 26i at 30° from c, −16 + 28i at 32° from a and −13 + 25i along b. Depending on the polarisation, the reflectance runs from 68 to 80%, a contrast of 12 points.", "The absorption of a small sphere of it in water has no strong, clear peak between 0.5 and 5 eV, but rises to 123 μm² per μm³ by 5 eV. The sphere's plasmon needs ε₁ near −3.5 and a small ε₂."]}, "run_times": {"this_property": ["r²SCAN+rVV10 single point with independent-particle optics (10 atoms, 240 k-points, 120-point k-mesh for the optics, 155 bands, k·p interpolation between the k-points): 51 s on 16 vCPUs (Intel Xeon)."]}}